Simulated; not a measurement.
{"material": "amorphous Ge₀.₆Hf₀.₄O₁.₂₂N₀.₅₂ on 4H-SiC", "family": "amorphous insulators on GaN and silicon carbide", "design": {"channel": "4H-SiC", "host": "Ge", "guest": "Hf", "share": 0.4, "nitrogen": 0.3}, "what": "one cell of amorphous Ge₀.₆Hf₀.₄O₁.₂₂N₀.₅₂", "formula": "Hf16Ge24N20O50", "method": "Quenched from the melt with the learned potential PET-MAD, which also gave the vibrations, and relaxed with its cell in r²SCAN (our DFT code). The gap with vibrations is from one snapshot, so its difference from the gap at rest is noisy. A gap is at Γ. It passes over one filled level for every 20 anions, and up to as many empty ones that are spread over fewer than ten atoms. The optical permittivity is from r²SCAN in VASP.", "check_against_measurements": {"summary": "Barriers for holes were compared with 18 photoemission values from three groups, mostly of simple oxides on GaN. A change of insulator within one group's values was 0.63 eV off, against 1.03 eV for predicting no change, but among the metal oxides alone it was hardly better than predicting no change. Barriers for electrons failed the same check (1.6 eV off, no better than no change), and oxynitrides, the interface's own dipole and the other properties are unchecked.", "properties": {"barrier for holes": {"bar": "missed, with an error in a change of 0.63 eV, where 0.5 was allowed and predicting no change gives 1.03", "least_change_taken_as_resolved": "0.65 eV"}}, "failed": {"barrier for electrons": "an error in a change of 1.63 eV, against a bar of 0.50 and 1.60 for predicting no change"}}, "known_limit": "Against 12 measured cases on GaN and SiC, ten of this method's conduction edges were within about 0.8 eV, as often high as low. MgO's was about 3 eV too low, and that of an oxide of Al and Ti 1.5 eV too high. So a change in the barrier for electrons between insulators was no better than predicting none.", "caveats": ["By our own rule, a cell is partly crystallised if its cations' strongest Bragg peak is over half a perfect crystal's. Glassy ones have 0.15 to 0.4 of it, and some lie between.", "The hybrid's gaps of these glasses can miss those of real films by about 2 eV either way. Silica's is 9.9 eV against a measured 8.9 (Afanas'ev and Stesmans, 2000), and MgO's barriers on GaN are 2.3 eV for holes and 0.1 for electrons, against a measured 1.2 and 2.8 (Supardan and colleagues, 2019)."], "quench_ps": 14.4, "partly_crystallised": false, "density_g_cm3": 5.657, "optical_permittivity_zz": 3.553, "gap_ev": {"r2scan": 3.045, "hse06": 4.0, "dielectric_dependent_pbe0": 5.02, "dielectric_dependent_pbe0_with_vibrations": 4.814}, "cations": {"Ge": {"anions_around": 4.0, "median_bond_angstrom": 1.81}, "Hf": {"anions_around": 5.75, "median_bond_angstrom": 2.094}}, "largest_force_left_ev_angstrom": 0.037, "structure_from_learned_potential": {"lattice_angstrom": [[11.808, 0.0, 0.0], [0.0, 11.808, 0.0], [0.0, 0.0, 11.808]], "sites_fractional": [["O", 0.1399, 0.4792, 0.6048], ["Hf", 0.3047, 0.655, 0.1628], ["O", 0.2324, 0.4898, 0.1416], ["N", 0.9619, 0.3225, 0.7526], ["N", 0.741, 0.648, 0.8077], ["Hf", 0.8835, 0.1363, 0.1751], ["Hf", 0.4149, 0.5329, 0.8814], ["Hf", 0.4637, 0.4334, 0.5908], ["Ge", 0.5296, 0.9167, 0.6832], ["O", 0.0613, 0.7074, 0.904], ["Ge", 0.6032, 0.6737, 0.739], ["O", 0.2537, 0.2471, 0.1328], ["N", 0.2568, 0.9983, 0.1921], ["O", 0.3395, 0.3871, 0.9465], ["O", 0.5263, 0.9716, 0.251], ["O", 0.4045, 0.6178, 0.0266], ["Ge", 0.3123, 0.0641, 0.7288], ["N", 0.0558, 0.1123, 0.1911], ["O", 0.1661, 0.4153, 0.3621], ["O", 0.7568, 0.1421, 0.5158], ["Ge", 0.8958, 0.6238, 0.2699], ["Ge", 0.2011, 0.2898, 0.4485], ["Ge", 0.2772, 0.0346, 0.4591], ["O", 0.9829, 0.1061, 0.6608], ["N", 0.0471, 0.5996, 0.2702], ["N", 0.2899, 0.8235, 0.92], ["O", 0.3511, 0.9122, 0.3941], ["Ge", 0.758, 0.742, 0.0805], ["N", 0.243, 0.1626, 0.3718], ["O", 0.5364, 0.9414, 0.9907], ["Hf", 0.4047, 0.7322, 0.4595], ["Ge", 0.8836, 0.4101, 0.1125], ["O", 0.4777, 0.6995, 0.828], ["O", 0.0747, 0.2719, 0.5255], ["O", 0.1583, 0.973, 0.5162], ["Hf", 0.6732, 0.143, 0.3711], ["N", 0.7727, 0.8484, 0.9691], ["Ge", 0.8125, 0.3579, 0.3567], ["N", 0.2647, 0.6058, 0.8077], ["O", 0.9472, 0.8066, 0.5969], ["Ge", 0.9448, 0.6897, 0.5133], ["O", 0.2912, 0.6795, 0.5836], ["O", 0.6729, 0.3128, 0.3562], ["O", 0.6709, 0.627, 0.0438], ["Hf", 0.2391, 0.544, 0.4912], ["Ge", 0.0532, 0.1906, 0.7827], ["Ge", 0.2041, 0.1401, 0.2197], ["Ge", 0.1285, 0.7103, 0.3401], ["N", 0.8708, 0.7356, 0.3817], ["O", 0.5826, 0.4874, 0.8854], ["O", 0.3879, 0.1756, 0.7955], ["Hf", 0.9176, 0.1604, 0.5085], ["O", 0.5177, 0.122, 0.4218], ["Ge", 0.1524, 0.8012, 0.977], ["Hf", 0.1827, 0.3511, 0.025], ["N", 0.6871, 0.8319, 0.1776], ["O", 0.8742, 0.2123, 0.3336], ["O", 0.4189, 0.5533, 0.4714], ["O", 0.8864, 0.8961, 0.7819], ["O", 0.1657, 0.0624, 0.7456], ["O", 0.5781, 0.0488, 0.6438], ["O", 0.3116, 0.3695, 0.5142], ["O", 0.5553, 0.5641, 0.6537], ["Ge", 0.7703, 0.8059, 0.8196], ["Ge", 0.1191, 0.5909, 0.8343], ["O", 0.9054, 0.9516, 0.2341], ["N", 0.8444, 0.4668, 0.9658], ["N", 0.034, 0.3776, 0.1325], ["O", 0.1599, 0.8381, 0.7123], ["O", 0.4469, 0.8168, 0.6063], ["Hf", 0.082, 0.94, 0.1825], ["O", 0.3839, 0.4086, 0.739], ["Ge", 0.8694, 0.8964, 0.3684], ["Hf", 0.4416, 0.801, 0.9882], ["O", 0.5362, 0.2854, 0.5896], ["O", 0.8951, 0.5585, 0.5484], ["Hf", 0.0486, 0.9377, 0.6345], ["O", 0.1718, 0.7431, 0.1193], ["O", 0.8164, 0.0571, 0.032], ["O", 0.0841, 0.8466, 0.3255], ["O", 0.0938, 0.6652, 0.481], ["Hf", 0.9862, 0.4251, 0.6076], ["O", 0.8738, 0.3476, 0.4937], ["N", 0.1703, 0.268, 0.8609], ["Ge", 0.6187, 0.8614, 0.3072], ["N", 0.3487, 0.0979, 0.5814], ["Hf", 0.9234, 0.9728, 0.9309], ["O", 0.5532, 0.759, 0.3866], ["O", 0.9351, 0.993, 0.4645], ["O", 0.0854, 0.4744, 0.9311], ["O", 0.7207, 0.9374, 0.3908], ["O", 0.7102, 0.0913, 0.2124], ["Ge", 0.7135, 0.546, 0.9248], ["Ge", 0.4952, 0.1462, 0.565], ["Hf", 0.3039, 0.7667, 0.7396], ["Ge", 0.312, 0.3007, 0.8205], ["O", 0.3991, 0.9428, 0.7655], ["Ge", 0.1091, 0.4681, 0.2285], ["N", 0.2755, 0.6651, 0.3417], ["O", 0.8196, 0.2793, 0.1167], ["O", 0.8822, 0.6835, 0.1345], ["N", 0.8371, 0.4762, 0.255], ["O", 0.9831, 0.1211, 0.8904], ["Hf", 0.6704, 0.9757, 0.083], ["Ge", 0.3799, 0.9246, 0.2365], ["O", 0.9896, 0.5466, 0.7588], ["N", 0.0553, 0.9104, 0.015], ["Ge", 0.9537, 0.4328, 0.8592], ["N", 0.4049, 0.7969, 0.1595], ["N", 0.6453, 0.8251, 0.7222]]}, "structure_after_r2scan": {"lattice_angstrom": [[11.811, -0.072, -0.381], [-0.072, 11.595, -0.158], [-0.381, -0.158, 12.188]], "sites_fractional": [["O", 0.1291, 0.4996, 0.598], ["Hf", 0.3063, 0.6614, 0.1705], ["O", 0.2305, 0.4938, 0.1437], ["N", 0.9482, 0.329, 0.7428], ["N", 0.7313, 0.6352, 0.821], ["Hf", 0.8829, 0.1359, 0.1773], ["Hf", 0.4084, 0.527, 0.8953], ["Hf", 0.4501, 0.4286, 0.6089], ["Ge", 0.5443, 0.9166, 0.6778], ["O", 0.0648, 0.702, 0.9172], ["Ge", 0.5908, 0.671, 0.7598], ["O", 0.2463, 0.2549, 0.1432], ["N", 0.2583, 0.0065, 0.1938], ["O", 0.3329, 0.3799, 0.9547], ["O", 0.5296, 0.9767, 0.2717], ["O", 0.3964, 0.6195, 0.0353], ["Ge", 0.3266, 0.0544, 0.7246], ["N", 0.0546, 0.1127, 0.1906], ["O", 0.1713, 0.418, 0.3616], ["O", 0.7568, 0.1369, 0.4935], ["Ge", 0.9011, 0.6217, 0.2672], ["Ge", 0.1923, 0.2953, 0.4517], ["Ge", 0.282, 0.0366, 0.4629], ["O", 0.9981, 0.1118, 0.6488], ["N", 0.0528, 0.6006, 0.2728], ["N", 0.2909, 0.8298, 0.9227], ["O", 0.3503, 0.9177, 0.3931], ["Ge", 0.757, 0.7362, 0.0828], ["N", 0.2357, 0.1648, 0.3805], ["O", 0.5337, 0.9475, 0.9921], ["Hf", 0.4242, 0.7278, 0.46], ["Ge", 0.8826, 0.4073, 0.1096], ["O", 0.471, 0.6951, 0.845], ["O", 0.0664, 0.2843, 0.5201], ["O", 0.1719, 0.9624, 0.5201], ["Hf", 0.6567, 0.1234, 0.3597], ["N", 0.7758, 0.8418, 0.9768], ["Ge", 0.8095, 0.3548, 0.3458], ["N", 0.2581, 0.5964, 0.8124], ["O", 0.9444, 0.8336, 0.5792], ["Ge", 0.9503, 0.7073, 0.5058], ["O", 0.3124, 0.6974, 0.5905], ["O", 0.6741, 0.294, 0.3336], ["O", 0.674, 0.6122, 0.0486], ["Hf", 0.2385, 0.5587, 0.4985], ["Ge", 0.0353, 0.2012, 0.7748], ["Ge", 0.2021, 0.1464, 0.2275], ["Ge", 0.1348, 0.7184, 0.3418], ["N", 0.8786, 0.7387, 0.3706], ["O", 0.5722, 0.4754, 0.8923], ["O", 0.3895, 0.1655, 0.8112], ["Hf", 0.9179, 0.1646, 0.4948], ["O", 0.5129, 0.126, 0.4328], ["Ge", 0.1568, 0.8089, 0.9796], ["Hf", 0.1785, 0.3498, 0.0269], ["N", 0.6724, 0.8259, 0.1643], ["O", 0.8928, 0.2233, 0.3286], ["O", 0.4159, 0.5493, 0.4841], ["O", 0.8846, 0.8766, 0.793], ["O", 0.1863, 0.035, 0.7448], ["O", 0.5871, 0.0594, 0.6628], ["O", 0.2974, 0.3754, 0.5317], ["O", 0.5374, 0.5652, 0.6701], ["Ge", 0.7709, 0.7928, 0.8325], ["Ge", 0.1138, 0.5879, 0.84], ["O", 0.9026, 0.9437, 0.2161], ["N", 0.8405, 0.4553, 0.9626], ["N", 0.0337, 0.3782, 0.1284], ["O", 0.1426, 0.8099, 0.7154], ["O", 0.5039, 0.8412, 0.5586], ["Hf", 0.0836, 0.9394, 0.1775], ["O", 0.3775, 0.397, 0.753], ["Ge", 0.8734, 0.8984, 0.3498], ["Hf", 0.4411, 0.8042, 0.0004], ["O", 0.541, 0.2923, 0.6012], ["O", 0.8992, 0.578, 0.5464], ["Hf", 0.0705, 0.9421, 0.6361], ["O", 0.1763, 0.7545, 0.1212], ["O", 0.8208, 0.0615, 0.0267], ["O", 0.089, 0.8544, 0.3186], ["O", 0.1006, 0.686, 0.48], ["Hf", 0.9778, 0.438, 0.6031], ["O", 0.8621, 0.3583, 0.487], ["N", 0.1627, 0.2599, 0.8571], ["Ge", 0.6158, 0.8486, 0.2936], ["N", 0.3575, 0.1015, 0.5868], ["Hf", 0.9223, 0.9744, 0.9293], ["O", 0.5498, 0.7384, 0.3585], ["O", 0.943, 0.008, 0.4341], ["O", 0.078, 0.4676, 0.9288], ["O", 0.7253, 0.9288, 0.3751], ["O", 0.7129, 0.0828, 0.2057], ["Ge", 0.7073, 0.5324, 0.9301], ["Ge", 0.5047, 0.1483, 0.5726], ["Hf", 0.2918, 0.7592, 0.7524], ["Ge", 0.3065, 0.2892, 0.8285], ["O", 0.4059, 0.9207, 0.7413], ["Ge", 0.1136, 0.4676, 0.2289], ["N", 0.2799, 0.6698, 0.3461], ["O", 0.8139, 0.2768, 0.1158], ["O", 0.8852, 0.6829, 0.1369], ["N", 0.8395, 0.4735, 0.2491], ["O", 0.9712, 0.1176, 0.8685], ["Hf", 0.6798, 0.9739, 0.0726], ["Ge", 0.3801, 0.9337, 0.2465], ["O", 0.9804, 0.5504, 0.7616], ["N", 0.0605, 0.9199, 0.0106], ["Ge", 0.9413, 0.4347, 0.8543], ["N", 0.4062, 0.807, 0.1646], ["N", 0.64, 0.8198, 0.7451]]}, "run_times": ["r²SCAN and HSE06 on the channel's crystal in our DFT code (8 atoms): 8 s on 16 vCPUs (Intel Xeon).", "melt, quench and vibrations of the glass with PET-MAD, 6 runs (110 atoms): 1,644 to 1,852 s each on 4 vCPUs (AMD EPYC, Intel Xeon).", "r²SCAN relaxation of the glass in our DFT code, with no result: 1,956 s on 16 vCPUs (Intel Xeon).", "r²SCAN relaxation of the glass in our DFT code, 5 runs (110 atoms): 235 to 1,003 s each on 16 vCPUs (AMD EPYC, Intel Xeon).", "levels of the glass in our DFT code, once with HSE06 and twice with dielectric-dependent PBE0, 5 runs (110 atoms): 436 to 1,195 s each on 16 vCPUs (AMD EPYC, Intel Xeon).", "melt and quench of the insulator on the channel with PET-MAD, 10 runs (288 atoms): 1,057 to 2,010 s each on 16 vCPUs (AMD EPYC, Intel Xeon).", "r²SCAN relaxation of the stack in our DFT code, 10 runs (384 atoms): 260 to 846 s each on 16 vCPUs (AMD EPYC, Intel Xeon)."]}